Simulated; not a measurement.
{"material": "bilayer CuBiP₂Se₆", "family": "van der Waals bilayers", "design": {"layer": "CuBiP2Se6"}, "method": "The DFT code. r²SCAN+rVV10 with PAW at 500 eV (700 eV for the lattice) and 0.1 eV of Gaussian smearing, on two layers in about 14 Å or more of vacuum. The lattice and atoms are relaxed, and again with the layers pressed up to 1.2 Å closer, and the lower minimum is kept. Then one layer is moved in steps of 0.1 to 0.25 Å, and the planes of atoms are nudged. Band gaps are found on a k-mesh, where any spin–orbit shift is r²SCAN's, and any shift to HSE06 is interpolated from a mesh that may be coarser.", "check_against_measurements": {"summary": "Against the shear modes of few-layer graphene, hBN and 18 stacks of chalcogenides, measured by Raman scattering or pump and probe, the mean shear stiffness was 38% off in a change between two of them, and it met the check's bar only without Bi₂Te₃ (Zhao et al., 2014), which had been set aside beforehand. It was too low in every case, and by 26 to 62% in the tellurides, among them MnBi₂Te₄ (Bartram et al., 2022), the only magnet or ternary, and one crystal's softer direction was threefold off (Froehlicher et al., 2017). Against breathing modes the normal stiffness was too low in 17 of 20 crystals, and most of its error is from Bi₂Te₃ and MnBi₂Te₄, whose measurements others contradict. The gap was 0.15 Å wider on average than 26 bulk crystals' (Crystallography Open Database), or 0.08 Å without the four whose outermost atoms are pnictogens. The work of separation missed its bar, and at 0.19 J/m² off in a change did no better than predicting none.", "properties": {"shear stiffness": {"bar": "met", "least_change_taken_as_resolved": "40%"}, "normal stiffness": {"bar": "missed, with an error in a change of 76% on all 20 crystals, against a bar of 28%, and 104% for predicting no change", "least_change_taken_as_resolved": "80%"}, "gap between the layers": {"bar": "missed, with an error in a change of 0.33 Å, against a bar of 0.15, and 0.64 for predicting no change", "least_change_taken_as_resolved": "0.35 Å"}}, "failed": {"work of separation": "an error in a change of 0.19 J/m², against a bar of 0.10 and 0.19 for predicting no change"}}, "no_result": "The stack is not at a minimum: its energy falls as some of its planes move.", "run_times": ["r²SCAN+rVV10 relaxation of the lattice in the DFT code, 2 runs (20 atoms): 225 to 287 s each on 16 vCPUs (AMD EPYC).", "r²SCAN+rVV10 relaxation, 3 runs (10 to 20 atoms): 31 to 48 s each on 16 vCPUs (AMD EPYC, Intel Xeon).", "r²SCAN+rVV10 single points, 9 runs (20 atoms): 199 to 1,058 s each on 16 vCPUs (AMD EPYC, Intel Xeon)."]}